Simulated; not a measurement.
{"formula": "Er(IO3)3·2H2O", "space_group": "P-1", "property": "relaxed structure and formation energy", "method": {"name": "r²SCAN+rVV10", "program": "our DFT code", "known_error": "On layered crystals in our tests, it missed measured formation enthalpies by 0.08 eV per atom and volumes by 1.9% on average. Its competing phases and elements may have used any of our builds. Put on one zero, their energies agreed within 0.13 meV per atom in nine of ten, but about one magnetic run in fifty ended in another state."}, "notes": ["The values with spin–orbit coupling rest on a further run, with no atom moved. All the others leave it out.", "The hull is built from a list of measured and predicted phases of these elements, in the same method. Most of those were relaxed by a learned potential and then loosely by DFT, which in a few left the potential's cell as it was.", "The formation energy leaves out zero-point energy, which matters with so much hydrogen.", "A label such as H1 counts that element's sites, in the structure's order.", "Our list of phases has no other structure of this formula, so none was compared.", "Er is calculated as trivalent, with its 4f electrons held in the core, so their moment and levels are left out. Its PAW file is pslibrary's, regenerated with an added f projector that was set by agreement with VASP.", "Holding 4f in the core leaves false steps in formation energy from one lanthanide to the next. In our tests against measurement, and relative to La₂O₃, the sesquioxides in plain r²SCAN are bound too weakly by 0.4 eV for each Pr, 0.25 for Nd and 0.1 for Sm, and too strongly by up to 0.1 for Tb to Er and 0.2 for Tm. Gd's and Lu's, with 4f in the valence, are 0.15 and 0.2 too weak on that scale. The steps are smaller in alloys. The energy above the hull mostly cancels these steps. A frozen 4f shell overstates the lanthanides' contraction. In our r²SCAN tests against measured cells, insulators' volumes were typically 2% too large with Pr or Nd and 1 to 2% too small with Dy to Tm, against 0.5% too large with Y, La or Lu.", "The gap in r²SCAN+rVV10 is usually too narrow, but the 4f levels that are left out, above all Pr's and Tb's, can really lie inside a wide gap, and make the real one narrower still.", "Its values with spin–orbit coupling are our DFT code's without it, plus the changes that VASP finds in r²SCAN, since our DFT code can't add it with our PAW files that hold 4f electrons in the core."], "structure": {"cell": {"a": 7.245, "b": 7.402, "c": 9.255, "alpha": 79.38, "beta": 84.27, "gamma": 71.41}, "sites": [["Er", "2i", 0.227, 0.1597, 0.176], ["H", "2i", 0.0207, 0.5756, 0.1311], ["H", "2i", 0.1927, 0.5432, 0.2385], ["H", "2i", 0.3722, 0.2606, 0.4325], ["H", "2i", 0.3236, 0.0658, 0.4778], ["I", "2i", 0.1649, 0.7517, 0.4857], ["I", "2i", 0.2351, 0.9015, 0.865], ["I", "2i", 0.4012, 0.3464, 0.8045], ["O", "2i", 0.0774, 0.9756, 0.3514], ["O", "2i", 0.1122, 0.7237, 0.8589], ["O", "2i", 0.1349, 0.4807, 0.1785], ["O", "2i", 0.1908, 0.9178, 0.0605], ["O", "2i", 0.2105, 0.2812, 0.9304], ["O", "2i", 0.2572, 0.4342, 0.6447], ["O", "2i", 0.2852, 0.1916, 0.4136], ["O", "2i", 0.3199, 0.6042, 0.3559], ["O", "2i", 0.34, 0.82, 0.5719], ["O", "2i", 0.4841, 0.7407, 0.8829], ["O", "2i", 0.4942, 0.9015, 0.2293]], "relaxed_in": "r²SCAN+rVV10", "before_relaxation": {"source": "a calculated one from the Materials Project", "space_group": "P-1", "cell": {"a": 7.374, "b": 7.599, "c": 9.442, "alpha": 80.18, "beta": 85.26, "gamma": 72.06}, "sites": [["Er", "2i", 0.2298, 0.1622, 0.1724], ["H", "2i", 0.0178, 0.568, 0.1317], ["H", "2i", 0.1927, 0.5448, 0.2325], ["H", "2i", 0.3101, 0.2978, 0.4465], ["H", "2i", 0.3289, 0.0814, 0.4731], ["I", "2i", 0.1677, 0.7613, 0.4809], ["I", "2i", 0.2358, 0.8994, 0.8655], ["I", "2i", 0.4025, 0.3369, 0.7999], ["O", "2i", 0.0771, 0.9754, 0.3467], ["O", "2i", 0.1045, 0.7304, 0.8615], ["O", "2i", 0.1355, 0.4789, 0.1754], ["O", "2i", 0.1967, 0.9237, 0.0575], ["O", "2i", 0.2139, 0.2819, 0.9278], ["O", "2i", 0.2548, 0.4268, 0.644], ["O", "2i", 0.2705, 0.2016, 0.4112], ["O", "2i", 0.3174, 0.6097, 0.355], ["O", "2i", 0.3399, 0.8305, 0.5681], ["O", "2i", 0.48, 0.7389, 0.8839], ["O", "2i", 0.4972, 0.9084, 0.2313]]}}, "values": {"formation_energy_eV_per_atom": -1.124, "energy_above_hull_meV_per_atom": 0, "band_gap_eV": 4.14, "gap_is_direct": false, "least_direct_gap_eV": 4.18, "density_g_per_cm3": 5.23, "volume_Å3_per_atom": 12.16, "magnetic_order_without_4f_moments": "none", "formation_energy_with_spin_orbit_eV_per_atom": -1.116, "band_gap_with_spin_orbit_eV": 4.09, "least_direct_gap_with_spin_orbit_eV": 4.13, "dimensions_of_bonding": 2, "is_polar": false, "nearest_neighbours_Å": {"H–O": 0.97, "I–O": 1.79, "Er–O": 2.26}, "neighbours": {"Er": "8 O at 2.26 to 2.41 Å [ErO₈ square antiprism]", "H1, H3 and H4": "1 O at 0.97 to 0.98 Å, facing 1 O at 1.76 to 1.98 Å (O–H···O 130 to 168°)", "H2": "1 O at 0.98 Å, facing 1 O at 1.70 Å (O–H···O 168°)", "I1 and I3": "4 O (3 at 1.79 to 1.85 and 1 at 2.46 to 2.47 Å) [IO₃ trigonal pyramid]", "I2": "3 O at 1.82 Å [IO₃ trigonal pyramid]", "O1, O2, O4, O10 and O11": "1 I at 1.82 to 1.85 Å and 1 Er at 2.26 to 2.41 Å", "O3 and O7": "2 H at 0.97 to 0.98 Å (106 to 110° apart) and 1 Er at 2.26 to 2.35 Å", "O5": "1 H at 1.76 Å (bonded to another atom), 1 I at 1.84 Å and 1 Er at 2.28 Å", "O6": "2 I at 1.79 and 2.46 Å (131° apart)", "O8": "1 H at 1.70 Å (bonded to another atom) and 2 I at 1.82 and 2.47 Å (I–O–I 130°)", "O9": "1 I at 1.81 Å"}, "lowest_mixture_of_other_formulas": [{"formula": "ErI3O9", "space_group": "P2_1/c", "share_of_atoms": 0.684, "formation_energy_eV_per_atom": -1.138, "structure_is_from": "the Materials Project"}, {"formula": "H2O", "space_group": "R-3", "share_of_atoms": 0.316, "formation_energy_eV_per_atom": -1.067, "structure_is_from": "the Materials Project"}], "energy_above_that_mixture_meV_per_atom": -8}, "notes_on_the_results": {"notes": ["DFT reaches this structure both by itself and after a learned potential has taken the relaxation's first steps. No distortion of lower symmetry was looked for, except any that an order of spins or orbitals brings, so the crystal may be unstable against one.", "Through its 8 O, Er shares corners with 6 I. Through its 4 O, I1 shares corners with 1 Er and 2 I (I–O–I 130 to 131°). Through its 3 O, I2 shares corners with 3 Er. Through its 4 O, I3 shares corners with 2 Er and 2 I (I–O–I 130 to 131°).", "The strongest bonds, judged by their lengths, form layers, and the shortest contact between those is H–O at 1.70 Å. Between atoms other than H it is O–O at 2.66 Å.", "The formation energy is relative to hcp Er (taken without spin, though weak 5d moments would lower that metal by about 20 meV per atom in r²SCAN with 4f frozen), H₂ molecules, solid I₂ and O₂ molecules.", "No moments survive from a start with parallel spins.", "The band gap is indirect, from a point near k = (0.31, 0.34, 0.44) to a point near k = (0.11, 0.2, 0.11). At their nearest, the two edges' k-points lie 0.27 Å⁻¹ apart. The least direct gap lies at a point near k = (0.21, 0.23, 0.26). Here k is in the reciprocal axes of the conventional cell.", "In VASP's r²SCAN, the gap with spin–orbit coupling is 4.08 eV, against 4.14 eV without it."]}, "run_times": {"relaxation_and_ground_state": ["The learned potential PET-OMat, first guess at the structure, which DFT may not use (38 atoms): 17 s on 4 vCPUs (Intel Xeon).", "Our DFT code, r²SCAN+rVV10 single point, 2 runs (38 atoms, spin-polarised): 19 s (3×3×3 k-mesh) and 23 s (24 k-points) on 16 vCPUs (AMD EPYC).", "Our DFT code, r²SCAN+rVV10 relaxation, 4 runs (38 atoms): from 12 s (18 k-points, 3 steps) to 45 s (24 k-points, 15 steps) on 16 vCPUs (AMD EPYC), summing to 2.2 min.", "Our DFT code, r²SCAN+rVV10 single point with band energies, 3 runs (38 atoms, 24 k-points): from 14 s (bands at 30 k-points) to 31 s (bands at 91 k-points) on 16 vCPUs (AMD EPYC), summing to 62 s."]}}